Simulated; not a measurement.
{"material": "amorphous Ti₆₅P₁₈Al₁₇", "nominal_atomic_percent": {"Al": 17.0, "P": 18.0, "Ti": 65.0}, "how_its_cells_were_made": "The learned potential PET-MAD-S 1.6 cooled 6 melts of about 100 atoms (starting temperature 2000 to 2500 K) at 22 to 27 K/ps, with its pressure corrected to DFT's, to 45% of their starting temperature, and then to 300 K in a few ps. VASP, in r²SCAN at one k-point, without spin, then relaxed each glass's atoms and volume at 0 K. So fast a quench leaves more disorder than a real glass has, and the composition may really crystallise or unmix.", "cell": "Number 1 of 6. One cell's values scatter about the glass's.", "atoms_in_the_cell": {"Al": 17, "P": 17, "Ti": 64}, "structure": {"method": "A learned potential's quench, relaxed in r²SCAN by VASP.", "cubic_cell_side_angstrom": 11.599, "positions_angstrom": {"Al": [[10.42, 10.86, 10.92], [7.22, 4.71, 4.89], [9.3, 6.11, 6.1], [1.11, 5.18, 7.93], [10.67, 2.62, 4.07], [8.46, 10.99, 3.25], [8.22, 8.67, 1.65], [3.44, 0.95, 1.64], [0.71, 6.9, 9.69], [4.42, 8.21, 2.0], [5.7, 10.24, 1.19], [10.82, 3.07, 8.05], [6.99, 7.43, 5.47], [1.41, 10.66, 2.35], [10.61, 5.67, 11.36], [1.4, 5.96, 0.52], [5.01, 9.68, 9.98]], "P": [[11.57, 6.76, 4.3], [5.74, 2.74, 4.13], [2.25, 3.56, 4.99], [2.65, 2.35, 10.09], [7.77, 0.68, 9.9], [10.45, 9.66, 6.36], [4.42, 1.13, 7.12], [8.01, 1.17, 6.51], [7.66, 7.1, 9.45], [5.7, 9.63, 5.89], [3.66, 6.08, 3.31], [6.37, 5.19, 0.56], [1.29, 10.53, 9.97], [1.79, 11.44, 4.85], [4.73, 4.5, 7.79], [8.45, 1.91, 1.53], [2.35, 8.38, 6.53]], "Ti": [[10.85, 11.45, 4.59], [0.49, 1.05, 9.12], [10.84, 7.23, 1.97], [9.46, 8.32, 4.33], [6.39, 7.69, 0.01], [3.83, 10.43, 3.56], [2.14, 6.15, 5.32], [0.98, 10.62, 7.22], [8.08, 2.82, 8.6], [3.31, 0.11, 9.09], [0.7, 8.78, 0.04], [4.0, 5.66, 0.92], [4.19, 7.92, 4.87], [7.1, 2.72, 11.29], [1.73, 3.22, 0.83], [10.38, 3.59, 1.49], [6.23, 6.42, 2.94], [6.34, 11.36, 7.94], [10.58, 9.8, 2.07], [8.13, 1.91, 4.13], [3.54, 10.54, 6.41], [6.03, 0.32, 5.04], [7.06, 5.44, 7.57], [5.13, 2.55, 9.17], [3.74, 3.54, 2.8], [5.52, 5.56, 9.9], [3.0, 4.81, 9.9], [9.94, 2.01, 10.76], [0.46, 3.81, 10.17], [1.19, 0.66, 0.1], [8.29, 4.95, 10.54], [9.64, 0.06, 8.06], [5.39, 0.52, 11.04], [1.4, 1.85, 3.19], [0.03, 7.46, 6.87], [0.99, 4.83, 3.0], [3.68, 1.57, 4.78], [11.0, 9.2, 8.89], [2.53, 8.82, 8.93], [7.78, 9.75, 9.75], [5.93, 8.25, 7.98], [9.14, 3.42, 6.17], [2.76, 3.08, 7.46], [6.07, 1.14, 2.22], [6.15, 2.78, 6.55], [0.92, 9.1, 4.66], [7.14, 3.83, 2.36], [8.06, 10.34, 5.9], [11.59, 4.52, 5.69], [0.81, 1.71, 6.18], [3.45, 7.5, 10.96], [6.45, 9.26, 3.55], [10.0, 5.72, 8.59], [8.56, 6.04, 1.48], [3.54, 6.57, 7.68], [4.58, 4.8, 5.3], [1.88, 7.79, 2.53], [8.03, 11.29, 0.56], [9.55, 8.07, 10.96], [3.14, 10.09, 0.18], [9.63, 5.11, 3.71], [10.59, 0.8, 1.91], [8.76, 8.23, 7.55], [4.63, 3.13, 0.23]]}}, "density": {"method": "The volume that VASP's r²SCAN gave after the learned potential's quench.", "known_error": "Against 31 measured amorphous metals it was 3% high on average, and its root-mean-square error in a change was 9%.", "g_per_cm3": 4.31}, "resistivity": {"method": "Calculated by the Kubo–Greenwood formula, in r²SCAN without spin, by our plane-wave PAW DFT code, at 500 eV on a shifted 3×3×3 mesh. The formula's delta function is broadened to a half-width of 0.1 eV at 1/e of its height. The conductivity is averaged over the axes. The structure is VASP's relaxed one, with no thermal motion, so the temperature enters only by the Fermi function. Spin–orbit coupling, localisation beyond the cell, and a real sample's impurities, voids and surfaces are left out.", "known_error": "It narrowly missed our bar on 93 measured amorphous metals with under 40% of Mn, Fe and Co. It was about 10% low on average, and the root-mean-square error of the logarithm was 26% (32% among films), against 53% for one constant. By a split made afterwards, the 71 that are based on transition metals give 21% against 28%, with 83% of clearly different pairs in the right order, where our bar is 85%. All ten that measure over 300 µΩ cm came out at 0.4 to 0.7 of that. Only one of the 93 held nitrogen, and none was a boride or phosphide of an early transition metal.", "at_300_k_microohm_cm": 204.0, "at_other_broadenings_microohm_cm": {"0.05 eV": 211.0, "0.2 eV": 196.0, "0.4 eV": 193.0}, "notes_on_the_results": {"cautions": ["The ten checked alloys that were calculated at over 200 µΩ cm came out at 0.5 to 1.4 of their measured values, and mostly too low."]}}, "density_of_states": {"method": "Our sums over the same levels, in r²SCAN without spin, by our plane-wave PAW DFT code, each broadened by exp(−x²/s²) with s = 0.15 eV, and counting both spins.", "known_error": "It wasn't checked against measurements. A measured Sommerfeld coefficient is larger than the bare one, by the electrons' coupling to vibrations and spins.", "at_the_fermi_level_per_ev_and_atom": 0.84}, "run_times": ["r²SCAN ground state and Kubo–Greenwood sums in our DFT code (98 atoms): 174 s on 16 vCPUs (AMD EPYC)."]}